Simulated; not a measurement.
{"formula": "Ba3GeS5", "space_group": "Pnma", "property": "the gap and the moments in a hybrid functional", "method": {"name": "a hybrid functional, starting from the crystal as relaxed in r²SCAN+rVV10", "program": "dft", "settings": {"hybrid": "r2SCANh"}, "run_in": "r²SCANh", "as_run": ["The DFT code calculated the crystal as relaxed in r²SCAN+rVV10, with no atom moved, in r²SCANh, which has 10% exact exchange at every range, with the rest of exchange and correlation from r²SCAN."], "in_general": "Bands and any moments are made self-consistent in the hybrid from the ground state's magnetic order, with atoms held and without spin–orbit coupling. The less a crystal screens, the more exact exchange it needs. In our tests against 125 nonmagnetic solids' measured gaps, HSE06 was mostly nearer where PBE0 gave under 5 eV, which averaged 0.5 too wide. PBE0 was nearer above. Beyond 6.5 eV both fell short. The DFT code gives the levels and the moments, and our own scripts find the band edges among them."}, "notes": ["The DFT code calculated the crystal as relaxed in r²SCAN+rVV10, with no atom moved, in r²SCANh, which has 10% exact exchange at every range, with the rest of exchange and correlation from r²SCAN."], "values": {"band_gap_by_r²SCANh_in_eV": 3.15}, "structure": {"cell": {"a": 12.001, "b": 9.564, "c": 8.599}, "sites": [["Ba", "4c", 0.0203, 0.25, 0.1128], ["Ba", "8d", 0.182, 0.0179, 0.5761], ["Ge", "4c", 0.4008, 0.25, 0.8054], ["S", "4c", 0.2188, 0.25, 0.8493], ["S", "4c", 0.2657, 0.25, 0.3182], ["S", "4c", 0.4988, 0.25, 0.0201], ["S", "8d", 0.0557, 0.5593, 0.1801]], "relaxed_in": "r²SCAN+rVV10", "starting_structure": "a measured one from the Crystallography Open Database"}, "notes_on_the_results": {"notes": ["Band gap (r²SCANh): 3.15 eV, indirect, from Γ to a point near k = (0, 0, 0.42). The least direct gap is 3.24 eV, at a point near k = (0, 0, 0.32). r²SCAN+rVV10's own gap is 2.51 eV, and its least direct gap is 2.60 eV. Here k is in the reciprocal axes of the conventional cell."]}, "run_times": {"this_calculation": ["r²SCANh single point with band energies (36 atoms, 8 k-points, bands at 6 k-points): 55 s on 32 vCPUs (AMD EPYC)."]}}